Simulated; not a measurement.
{"formula": "CsRbSnSe3", "space_group": "C2/m", "property": "refractive index and optical absorption", "method": {"name": "r²SCAN+rVV10 by independent particles, moved to HSE06's gap, without excitons, local fields, phonons or spin–orbit coupling", "program": "dft", "known_error": "In our tests on 54 crystals with direct gaps over 1.2 eV, it missed the refractive index measured below the gap by 3% on average, while Abbe numbers were about a quarter too high, and absorption near the edge was often only half the measured."}, "notes": ["The onsets share the error of HSE06's gap. In our tests on 150 semiconductors to which it gave 1 to 4 eV, HSE06 missed the measured gap by 0.3 eV on average, and was up to about 1 eV too narrow in ionic ones.", "Coordinates of k are in the reciprocal axes of the conventional cell.", "The remaining notes are on the crystal's structure and ground state.", "The gap in r²SCAN+rVV10 is typically 20 to 30% too narrow, by our tests."], "caution": "Some of these results are doubtful; see the notes after them.", "values": {"refractive_index_at_long_wavelengths": 2.11, "electronic_permittivity": 4.44, "refractive_index_at_589_nm": 2.24, "refractive_index_at_589_nm_by_polarisation": {"along b": 2.18, "perpendicular to the bc plane": 2.27, "along c": 2.29}, "birefringence_at_long_wavelengths": 0.108, "birefringence_at_589_nm": 0.109, "abbe_number": null, "onset_of_direct_absorption_at_1_per_μm_eV": 2.75, "onset_above_band_gap_eV": 0.05, "onset_of_direct_absorption_at_10_per_μm_eV": 3.19, "direct_absorption_at_589_nm_per_μm": 0, "efficiency_of_an_ideal_solar_cell_0.5_μm_thick_by_direct_absorption_percent": 7.7}, "structure": {"cell": {"a": 14.481, "b": 7.34, "c": 10.437, "beta": 125.83}, "sites": [["Cs", "4i", 0.1926, 0, 0.822], ["Rb", "4i", 0.4141, 0, 0.6332], ["Sn", "4i", 0.1264, 0, 0.1947], ["Se", "4g", 0, 0.262, 0], ["Se", "4i", 0.119, 0, 0.425], ["Se", "4i", 0.3144, 0, 0.2416]], "relaxed_in": "r²SCAN+rVV10", "starting_structure": "a calculated one, made by putting other elements into a structure from the Materials Project or the Crystallography Open Database and relaxing it with the learned potential PET-OMat"}, "ground_state": {"method": "r²SCAN+rVV10", "program": "dft", "energy_above_hull_meV_per_atom": 0, "magnetic_order": "none"}, "notes_on_the_results": {"notes": ["Every transition is moved up by 0.53 eV, which makes the least direct gap 2.71 eV, as in HSE06. That is also its band gap, to within 0.02 eV.", "The transition across r²SCAN+rVV10's least direct gap, at the zone-boundary point k = (1, 0, −0.5), is forbidden or nearly so: its Kane energy 2|p|²/m is under 0.01 eV. The first transition at that point whose mean Kane energy is 1 eV or more lies 0.52 eV higher.", "Some polarisation reaches 1 per μm at 2.72 eV, and at 2.97 eV all of them do, a spread of 0.25 eV. The first polarisation lies along b and the last at 5° from c, 90° apart.", "Up to 10 eV, the mean ε₂, smoothed by 0.1 eV, has 5 peaks, of which the lowest in energy and the most prominent are 2.5 at 3.6 eV, 3.4 at 4.3 eV, 7.9 at 6.1 eV and 6.5 at 7.3 eV.", "The mean index rises by 0.1457 from 656 to 486 nm, for an Abbe number of 8.5, which doesn't count, since the crystal absorbs at or near those wavelengths.", "Sunlight (AM1.5G) offers 4.1 mA/cm² above the band gap of 2.69 eV, of which a film 500 nm thick on a mirror, with no reflection at its front, absorbs 3.5. With only the radiative loss of a perfect absorber with that gap, a film's efficiency would be 7.7%.", "Spin–orbit coupling, which is left out, narrows the least direct gap by 0.06 eV, and may move the onsets by as much."]}, "run_times": {"this_property": ["HSE06 single point with band energies (12 atoms, 3×3×3 k-mesh, bands at 5 k-points): 39 s on 16 vCPUs (Intel Xeon).", "r²SCAN+rVV10 single point with independent-particle optics (12 atoms, 45 k-points, 156 bands, k·p interpolation between the k-points): 75 s on 4 vCPUs (Intel Xeon).", "r²SCAN+rVV10 single point with independent-particle optics (12 atoms, 45 k-points, 1 k-point for the optics, 26 empty bands): 37 s on 4 vCPUs (Intel Xeon).", "Together these used 18 vCPU-minutes."]}}